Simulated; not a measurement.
{"formula": "La7PdPt4", "space_group": "Cm", "property": "relaxed structure and formation energy", "method": {"name": "r²SCAN", "program": "our DFT code", "known_error": "On alloys and other crystals with few anions or none in our tests, it missed measured formation enthalpies by 0.05 eV per atom and volumes by 1.5% on average. Its competing phases and elements may have used any of our builds. Put on one zero, their energies agreed within 0.13 meV per atom in nine of ten, but about one magnetic run in fifty ended in another state."}, "notes": ["A learned potential took the relaxation's first steps, and DFT finished it. No distortion of lower symmetry was looked for, except any that an order of spins or orbitals brings, so the crystal may be unstable against one.", "The values with spin–orbit coupling rest on a further run, with no atom moved. All the others leave it out. In our tests on six compounds, our DFT code and VASP differed by 0.01 eV per atom on average in the coupling's effect on the formation energy.", "The hull is built from a list of measured and predicted phases of these elements, in the same method. Most of those were relaxed by a learned potential and then loosely by DFT, which in a few left the potential's cell as it was.", "In our tests the cohesive energies of 22 transition metals missed by 0.4 eV per atom on average, and a compound carries its elements' errors in proportion.", "The states at the Fermi level are averaged over about 0.1 eV.", "A label such as La1 counts that element's sites, in the structure's order.", "The formation energy is relative to double hcp La, fcc Pd (ferromagnetic in r²SCAN, unlike the real metal; the moments lower that metal by about 10 meV per Pd atom) and fcc Pt.", "Our list of phases has no other structure of this formula, so none was compared."], "structure": {"cell": {"a": 14.016, "b": 4.118, "c": 12.725, "beta": 103.79}, "sites": [["La", "2a", 0, 0, 0], ["La", "2a", 0.0863, 0, 0.5695], ["La", "2a", 0.3001, 0, 0.4285], ["La", "2a", 0.3886, 0, 0.7326], ["La", "2a", 0.5444, 0, 0.2836], ["La", "2a", 0.6989, 0, 0.8359], ["La", "2a", 0.7822, 0, 0.1423], ["Pd", "2a", 0.9265, 0, 0.3613], ["Pt", "2a", 0.0439, 0, 0.7847], ["Pt", "2a", 0.1598, 0, 0.2099], ["Pt", "2a", 0.3456, 0, 0.966], ["Pt", "2a", 0.7408, 0, 0.602]], "relaxed_in": "r²SCAN", "before_relaxation": {"source": "a calculated one from the Alexandria database", "space_group": "Cm", "cell": {"a": 14.039, "b": 4.131, "c": 12.681, "beta": 103.69}, "sites": [["La", "2a", 0, 0, 0], ["La", "2a", 0.082, 0, 0.567], ["La", "2a", 0.2962, 0, 0.4277], ["La", "2a", 0.3863, 0, 0.7325], ["La", "2a", 0.5427, 0, 0.2824], ["La", "2a", 0.6958, 0, 0.8337], ["La", "2a", 0.7823, 0, 0.1396], ["Pd", "2a", 0.9232, 0, 0.3598], ["Pt", "2a", 0.0411, 0, 0.7833], ["Pt", "2a", 0.1591, 0, 0.2079], ["Pt", "2a", 0.3434, 0, 0.9654], ["Pt", "2a", 0.7383, 0, 0.6001]]}}, "values": {"formation_energy_eV_per_atom": -0.991, "energy_above_hull_meV_per_atom": 37, "cohesive_energy_eV_per_atom": 5.52, "band_gap_eV": 0.0, "states_at_fermi_level_per_eV_per_atom": 0.78, "unenhanced_sommerfeld_coefficient_mJ_per_K2_per_mol_of_atoms": 1.84, "density_g_per_cm3": 8.66, "volume_Å3_per_atom": 29.72, "magnetic_order": "none", "formation_energy_with_spin_orbit_eV_per_atom": -0.967, "band_gap_with_spin_orbit_eV": 0.0, "states_at_fermi_level_with_spin_orbit_per_eV_per_atom": 0.77, "dimensions_of_bonding": 3, "is_polar": true, "nearest_neighbours_Å": {"La–Pt": 2.91, "La–Pd": 2.95}, "neighbours": {"La1": "4 Pt (2 at 2.94, 1 at 2.95 and 1 at 3.05 Å) and 7 La at 3.90 to 4.12 Å", "La2": "3 Pt (1 at 2.94 and 2 at 2.95 Å), 1 Pd at 3.03 Å and 3 La (1 at 3.84 and 2 at 3.96 Å)", "La3": "2 Pd at 2.97 Å, 3 Pt (1 at 3.00 and 2 at 3.27 Å) and 2 La at 3.77 and 3.84 Å", "La4 and La6": "5 Pt at 2.95 to 3.17 Å and 5 La at 3.77 to 3.96 Å", "La5": "2 Pt at 2.91 Å and 2 Pd at 2.95 Å", "La7": "4 Pt (2 at 2.94 and 2 at 3.32 Å), 1 Pd at 3.03 Å and 2 La at 3.79 and 3.90 Å", "Pd": "6 La (2 at 2.95, 2 at 2.97 and 2 at 3.03 Å) [octahedron, angles 86 to 97°]", "Pt1 and Pt2": "6 La at 2.91 to 3.05 Å [octahedron, angles 84 to 96°]", "Pt3 and Pt4": "7 La at 2.94 to 3.32 Å"}, "lowest_mixture_of_other_formulas": [{"formula": "La4Pt3", "space_group": "R-3c", "share_of_atoms": 0.389, "formation_energy_eV_per_atom": -1.126, "structure_is_from": "Alexandria"}, {"formula": "La2PdPt", "space_group": "P2_1/m", "share_of_atoms": 0.333, "formation_energy_eV_per_atom": -1.068, "structure_is_from": "Alexandria"}, {"formula": "La7Pt3", "space_group": "P6_3mc", "share_of_atoms": 0.278, "formation_energy_eV_per_atom": -0.844, "structure_is_from": "the Materials Project"}], "energy_above_that_mixture_meV_per_atom": 37}, "notes_on_the_results": {"notes": ["The relaxed crystal is itself among the listed phases, one from Alexandria.", "No lower state came from starting with parallel or opposed spins."]}, "run_times": {"relaxation_and_ground_state": ["The learned potential PET-MAD, first guess at the structure, which DFT may not use (12 atoms): 12 s on 4 vCPUs (AMD EPYC).", "Our DFT code, r²SCAN single point, 2 runs (12 atoms): 59 s (108 k-points, light settings) and 2.0 min (36 k-points, spin-polarised) on 4 vCPUs (Intel Xeon).", "Our DFT code, r²SCAN single point, 13 runs (12 atoms): from 12 s to 61 s (both of those: 108 k-points, spin-polarised, light settings) on 16 vCPUs, summing to 8.1 min.", "Our DFT code, r²SCAN relaxation (12 atoms, 120 k-points, 5 steps): 16 s on 16 vCPUs (AMD EPYC).", "Our DFT code, r²SCAN single point with band energies (12 atoms, 120 k-points, bands at 180 k-points): 27 s on 16 vCPUs (AMD EPYC).", "Our DFT code, r²SCAN single point with density of states (12 atoms, 81 k-points, 648-point k-mesh for the density of states): 20 s on 16 vCPUs (AMD EPYC).", "Our DFT code, r²SCAN+SOC single point with density of states (12 atoms, 81 k-points, 648-point k-mesh for the density of states): 96 s on 16 vCPUs (AMD EPYC).", "Together these used 3.1 vCPU-hours."]}}